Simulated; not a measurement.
{"property": "migration barrier of a dopant or an impurity", "host": "W", "host_structure": "bcc", "guest": "N", "defect": "interstitial N", "definition": "The highest point of the lowest path that was found on which the guest can travel without end in at least one direction, counted from the defect's lowest form (a form is a relaxed local minimum). As for diffusion in equilibrium, the path needn't pass through that form, though a guest that starts there has to get out of it first. The guest may take a host atom's site while that atom stays beside it (within 3.3 Å for the lowest form, unless the path has a lower one, and about 4.7 Å on the way). It leaves out the energy to form the defect, and any trapping at others.", "method": "Plane-wave PAW DFT in our DFT code, on the host's r²SCAN lattice, with the supercell fixed and all atoms free. Forms were relaxed from many starts and joined by climbing-image elastic bands, in r²SCAN at 420 eV, in 128 sites with 2×2×2 k-points. In all it took 13 relaxations and 10 bands in r²SCAN. r²SCAN's barrier is from single points on the deciding structures, at 520 eV with 4×4×4 k-points. It has no spin polarisation. There is no zero-point, thermal, spin–orbit or added dispersion term.", "known_errors": "r²SCAN missed 13 measured barriers of H, C, N and O in elemental metals by 0.18 eV on average (at worst 0.60 too high). No compound was checked. The search can miss a lower form or path. A second one, with other random starts and twice the effort, moved 3 of 97 barriers by over 0.1 eV. VASP, on the same structures, came within 0.02 eV of 18 r²SCAN barriers of closed-shell defects in hosts with a gap, on average, and 0.11 at worst.", "migration_barrier_eV": {"r2SCAN": 0.85}, "r2SCAN_barrier_is_for_travel": "in all three dimensions", "directions": {"about": "These are r²SCAN's as relaxed, and those by extent count from form A. Directions and planes are in the conventional cell, and stand for their equivalents, which together may span more dimensions than one path does. All but the lowest had a lighter search, and so are upper bounds.", "r2SCAN_barriers_by_extent_of_travel_eV": {"in all three dimensions": 0.87}}, "path": {"about": "Structures and energies here are r²SCAN's as relaxed, before the final single points, and energies count from form A. A letter stands for all of a form's copies by symmetry, and a hop may be taken either way. Up to five of the lowest forms are listed, with those on the path. Other atoms than those named may lie well off their sites.", "forms": {"A": {"r2SCAN_energy_eV": 0.0, "is": "N between the sites. Nearest to the guest are 2 W at 1.91 Å and 4 W at 2.21 Å."}}, "hops": [{"hop": 1, "between": ["A", "A"], "largest_moves": "N by 1.6 Å", "r2SCAN_energies_along_it_eV": [0.0, 0.43, 0.87, 0.43, 0.0], "is_the_highest": true}], "a_sequence_of_hops_that_repeats": [1], "at_the_highest_saddle": "Nearest to the guest are 4 W at 1.95 Å."}, "r2SCAN_as_relaxed_by_sites_in_the_supercell_eV": {"128": 0.87}, "structures": {"about": "The cells are the host's r²SCAN ones. The atoms are those within 4.5 Å of the guest, in Å from it, as r²SCAN relaxed them. The saddle needn't lie beside the lowest form.", "space_group": "Im-3m (229)", "conventional_cell_ang": [[3.169, 0.0, 0.0], [0.0, 3.169, 0.0], [0.0, 0.0, 3.169]], "supercell_ang": [[0.0, 12.676, 0.0], [12.676, 0.0, 0.0], [0.0, 0.0, -12.676]], "lowest_form": ["N 0.00 0.00 0.00", "W 0.00 -1.91 0.00", "W 0.00 1.91 0.00", "W 1.56 0.00 1.56", "W 1.56 0.00 -1.56", "W -1.56 0.00 1.56", "W -1.56 0.00 -1.56", "W 3.17 -1.60 0.00", "W 0.00 -1.60 3.17", "W 3.17 1.60 0.00", "W 0.00 1.60 3.17", "W 0.00 -1.60 -3.17", "W -3.17 -1.60 0.00", "W 0.00 1.60 -3.17", "W -3.17 1.60 0.00", "W 1.61 -3.21 1.61", "W -1.61 -3.21 1.61", "W 1.61 3.21 1.61", "W -1.61 3.21 1.61", "W 1.61 -3.21 -1.61", "W -1.61 -3.21 -1.61", "W 1.61 3.21 -1.61", "W -1.61 3.21 -1.61"], "highest_saddle": ["N 0.00 0.00 0.00", "W 0.00 1.76 -0.82", "W -1.76 0.00 0.83", "W 1.76 0.00 0.82", "W 0.00 -1.76 -0.83", "W 0.00 1.60 2.41", "W -1.60 0.00 -2.40", "W 1.60 0.00 -2.41", "W 0.00 -1.60 2.41", "W -1.60 3.18 0.80", "W -3.18 1.60 -0.80", "W 3.18 1.60 -0.80", "W 1.60 3.18 0.80", "W -3.18 -1.60 -0.80", "W 3.18 -1.60 -0.80", "W -1.60 -3.18 0.80", "W 1.60 -3.18 0.80", "W 0.00 1.59 -3.96", "W -1.59 0.00 3.96", "W 1.59 0.00 3.96", "W 0.00 -1.59 -3.96", "W -1.60 3.20 -2.40", "W 1.60 3.20 -2.40", "W -3.20 1.60 2.40", "W 3.21 1.60 2.40", "W -3.20 -1.60 2.40", "W 3.21 -1.60 2.40", "W -1.60 -3.21 -2.40", "W 1.60 -3.21 -2.40"]}, "warnings_in_any_run_including_those_set_aside": {"cutoff_below_recommended": "The cutoff of 420 eV is below the recommended 500 eV."}, "run_times": ["a stretch of the search, which is many r²SCAN relaxations and elastic bands, in our DFT code, 2 runs (129 atoms): 2,539 to 6,389 s each on 32 vCPUs (AMD EPYC).", "r²SCAN single point, at the higher cutoff and on the finer mesh, in our DFT code, 2 runs (129 atoms): 336 to 421 s each on 16 vCPUs (AMD EPYC).", "r²SCAN single point, at the higher cutoff and on the finer mesh, in our DFT code, 2 runs (129 atoms): 412 to 524 s each on 32 vCPUs (AMD EPYC)."]}